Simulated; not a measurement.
{"formula": "Gd4RhCd", "space_group": "F-43m", "property": "Mössbauer parameters", "of": {"nucleus": "155Gd"}, "method": {"name": "r²SCAN", "program": "dft", "known_error": "In our tests its isomer shifts missed 17 measured ones by 0.02 mm/s on average, of a range of 0.7."}, "notes": ["The parameters are for atoms at rest. Velocities are for the γ ray of 86.5 keV. The coupling is eQVzz, for the ground level's tabulated quadrupole moment Q of +1270 mb (Stone, IAEA, INDC(NDS)-0833, 2021). A site's number counts its element's sites in the structure's order.", "The isomer shift is against a source in SmPd₃, from the density at the nucleus by a straight line that is fitted to the measured shifts of 17 sites. Thirteen of those sites are in closely related silicides, and none is in an oxide. In our tests on three metals, Vzz was 0.4 to 1.6 times the measured one.", "Spin–orbit coupling is left out, which can move the gradients at and beside Gd. In our tests it moved some heavy elements' by next to nothing, and Bi's in Bi₂Se₃ by over half.", "The gradients are those of the magnetic state, whose order, uneven filling of the orbitals or slight distortion can give a site a gradient or an asymmetry that the structure's symmetry forbids.", "A range runs over a site's atoms, which the magnetic state makes differ.", "The remaining notes are on the crystal's structure and ground state.", "r²SCAN can choose the wrong magnetic order in a metal."], "caution": "The crystal's structure or ground state is in some doubt; see the notes after the results.", "values": {"sites": {"Gd1": {"isomer_shift_mm_per_s": 0.04, "quadrupole_coupling_mm_per_s": {"from": -1.99, "to": -1.82}, "Vzz_1e21_V_per_m2": {"from": -4.53, "to": -4.13}, "asymmetry": {"from": 0.0, "to": 0.25}, "Vzz_axis": "along ⟨111⟩"}, "Gd2": {"isomer_shift_mm_per_s": 0.14, "quadrupole_coupling_mm_per_s": {"from": -0.63, "to": 1.43}, "Vzz_1e21_V_per_m2": {"from": -1.42, "to": 3.26}, "asymmetry": {"from": 0.17, "to": 0.79}}, "Gd3": {"isomer_shift_mm_per_s": 0.09, "quadrupole_coupling_mm_per_s": {"from": -5.08, "to": -3.64}, "Vzz_1e21_V_per_m2": {"from": -11.5, "to": -8.3}, "asymmetry": {"from": 0.07, "to": 0.42}, "Vzz_axis": "along ⟨110⟩"}}, "mean_isomer_shift_mm_per_s": 0.09}, "structure": {"cell": {"a": 13.718}, "sites": [["Gd", "16e", 0.0985, 0.0985, 0.0985], ["Gd", "24f", 0.313, 0, 0], ["Gd", "24g", 0.5599, 0.25, 0.25], ["Rh", "16e", 0.8918, 0.8918, 0.8918], ["Cd", "16e", 0.3296, 0.3296, 0.3296]], "relaxed_in": "r²SCAN", "starting_structure": "a calculated one from the Open Quantum Materials Database"}, "ground_state": {"method": "r²SCAN", "program": "dft", "energy_above_hull_meV_per_atom": 0, "magnetic_order": "ferrimagnetic", "kind_of_order_is_decided_in_this_method": false}, "notes_on_the_results": {"notes": ["No hyperfine field is given, since in our tests at Eu and Gd its contact part was 3 to 8 times the whole measured field.", "The remaining notes are on the crystal's structure and ground state.", "The magnetic order is undecided, since the lowest states are too close to rank with confidence.", "In its magnetic order, a distortion strains the crystal by up to 0.6% and shifts atoms by up to 0.05 Å, which is averaged out in the structure that is given."]}, "run_times": {"this_property": ["r²SCAN single point with electric field gradients, 2 runs (24 atoms, spin-polarised): 3.4 min (5×5×5 k-mesh) and 9.1 min (7×7×7 k-mesh) on 16 vCPUs (AMD EPYC)."]}}